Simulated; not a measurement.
{"formula": "Sr2GdUO6", "space_group": "Fm-3m", "property": "magnetic ground state among collinear orders", "method": {"name": "r²SCAN+U (U = 1 eV on uranium)", "program": "dft", "known_error": "On oxides and halides of Ce and uranium we have tested it on only two measured magnets, which are too few to give its error."}, "notes": ["The moments are spins alone, and a site's is that within a sphere whose radius is about 0.4 of its atom's shortest bond.", "The values with spin–orbit coupling rest on a further run, with no atom moved and the spins started along c. All the others leave it out. A small change in an actinide's spin doesn't show that the coupling matters little.", "The moments on uranium are the spins alone, without the orbital moment, which opposes the spin and is usually as large or larger. The real moments on uranium, and their order, may be quite different, or they may vanish.", "In our tests on UO₂, CeO₂ and CeF₃, the gap in r²SCAN+U was about 1 to 3 eV too narrow (against the measured gaps in Chen and Kaltsoyannis, J. Phys. Chem. C 126, 11426, 2022; Lukens et al., Chemical Science, 2023; and Itoh et al., Journal of Luminescence, 2009).", "With spin–orbit coupling a gap in r²SCAN+U is usually too narrow, so it needn't be nearer the real one than the gap without."], "caution": "Some of these results are doubtful; see the notes after them.", "values": {"magnetic_order": "ferromagnetic", "kind_of_order_is_decided_in_this_method": false, "net_moment_μB_per_formula_unit": 8.0, "magnetisation_T": 0.56, "site_moments_μB": {"Gd": 6.8, "U": 0.88}, "with_spin_orbit": {"sizes_of_spin_moments_μB": {"Gd": 6.77, "U": 0.82}, "net_spin_moment_μB_per_formula_unit": 7.92}, "without_it_on_the_same_k_points": {"sizes_of_spin_moments_μB": {"Gd": 6.8, "U": 0.88}, "net_spin_moment_μB_per_formula_unit": 8.0}, "list_of_orders": [{"order": "parallel spins", "energy_meV_per_magnetic_atom": 0}, {"order": "spins opposed in half of the U–U pairs at 6.17 Å, half of the Gd–Gd pairs at 6.17 Å and half of the Gd–U pairs at 4.36 Å", "energy_meV_per_magnetic_atom": 0.2}, {"order": "spins opposed in 2/3 of the U–U pairs at 6.17 Å, 2/3 of the Gd–Gd pairs at 6.17 Å and 1/3 of the Gd–U pairs at 4.36 Å", "energy_meV_per_magnetic_atom": 0.5}, {"order": "Gd opposed to U (spins opposed in none of the U–U pairs at 6.17 Å, none of the Gd–Gd pairs at 6.17 Å and all of the Gd–U pairs at 4.36 Å)", "energy_meV_per_magnetic_atom": 1.4}]}, "structure": {"cell": {"a": 8.719}, "sites": [["Sr", "8c", 0.25, 0.25, 0.25], ["Gd", "4a", 0, 0, 0], ["U", "4b", 0.5, 0.5, 0.5], ["O", "24e", 0.256, 0, 0]], "relaxed_in": "r²SCAN+U (U = 1 eV on uranium)", "starting_structure": "a guess, made by putting other elements into a known structure and scaling its cell"}, "ground_state": {"method": "r²SCAN+U", "program": "dft", "energy_above_hull_meV_per_atom": 138}, "notes_on_the_results": {"notes": ["By their coarse meshes of k-points, the list's energies can be several meV off.", "The magnetic order is undecided, since the lowest states are too close to rank with confidence. One of them has opposed spins and no net moment, and the values are for another.", "This is the lowest state found from six collinear starts. The list's distances and energies, per Gd or U atom, are from rougher runs with fewer k-points, on the structure relaxed from parallel spins. With the full k-points, and relaxed only where that promised a gain, the best other state lies 0.3 meV per Gd or U atom higher. The list leaves out further states, from +0.6 up.", "The electrons with a U may settle in several states, and this is the lowest that a search found in this cell."]}}